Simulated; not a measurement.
{"formula": "CH10AlFN2O6P2", "space_group": "Cmcm", "property": "point defect", "of": {"defect": "N on O's site", "site": ["O", "16h", 0.0807, 0.1639, 0.5701]}, "method": {"name": "r²SCAN+rVV10 supercell at one k-point, searched from several starting structures in PBEsol, corrected for its size, and set against HSE06's band edges", "program": "VASP 6.6.1, with our DFT code for the band edges and the permittivity, and pydefect 0.10.1 for the correction"}, "notes": ["Charges from +3 to −1 were calculated, in a supercell of 92 atoms whose images lie 9.1 Å apart. There, at one mean-value k-point, away from Γ, VASP relaxed 17 defect structures with PBEsol, and then, with r²SCAN+rVV10, the best at each charge that the defect held. A relaxation stops, often at its first step in the second functional, once it is predicted to gain under 4 meV more in the first or 8 meV in the second, and that gain is counted. One that runs out of steps may have up to 50 meV left. The size correction (after Kumagai and Oba) uses a static permittivity of 4.6 to 5.6 by axis. Of two sites it is on the one that is lowest at a charge of −1, by 0.28 eV in PBEsol. Its other charges were started only there, and on another site its levels may differ.", "Only the nearest neighbours are listed, so longer bonds may be left out.", "The remaining notes are on the crystal's structure and ground state.", "The gap in r²SCAN+rVV10 is typically 20 to 30% too narrow, by our tests."], "caution": "Some of these results are doubtful; see the notes after them.", "values": {"stable_charges": null, "transition_levels": null, "formation_energy_with_fermi_level_at_valence_band_top_eV": null, "formation_energy_with_fermi_level_in_mid_gap_eV": null}, "structure": {"cell": {"a": 16.613, "b": 7.374, "c": 7}, "sites": [["N", "8g", 0.1782, 0.238, 0.25], ["H", "8f", 0, 0.5167, 0.6261], ["H", "8g", 0.1764, 0.3792, 0.25], ["H", "8g", 0.2373, 0.1919, 0.25], ["H", "16h", 0.1477, 0.1944, 0.1301], ["Al", "4a", 0, 0, 0], ["C", "4c", 0, 0.5726, 0.25], ["P", "8g", 0.0885, 0.7166, 0.25], ["O", "8g", 0.1652, 0.6086, 0.25], ["O", "16h", 0.0807, 0.1639, 0.5701], ["F", "4c", 0, 0.0935, 0.25]], "relaxed_in": "r²SCAN+rVV10", "starting_structure": "a measured one from the Crystallography Open Database"}, "ground_state": {"method": "r²SCAN+rVV10", "program": "our DFT code", "energy_above_hull_meV_per_atom": 0, "magnetic_order": "none"}, "notes_on_the_results": {"notes": ["The band edges are HSE06's, by our DFT code, 7.3 eV apart. Aligned by the mean electrostatic potential, HSE06's valence-band top lies 0.71 eV below r²SCAN+rVV10's, and its conduction-band bottom 0.45 eV above r²SCAN+rVV10's, whose gap is 6.17 eV with the supercell's settings. Unless it is said below, a deep level stays put while those edges move, so its depth changes by that edge's shift.", "The defect's levels aren't settled, since at a charge of +3 and +1 a run didn't finish or didn't settle.", "The study goes on without counting those runs of the defect, so none of the numbers below is settled. As the Fermi level rises through the gap, the defect's charge goes from +2 to +1, then 0, then −1. (+2/+1) lies 0.71 eV above the valence-band top and 6.63 eV below the conduction-band bottom. (+1/0) lies 1.26 eV above the valence-band top and 6.08 eV below the conduction-band bottom. (0/−1) lies 3.01 eV above the valence-band top and 4.33 eV below the conduction-band bottom. A missing state could only deepen the acceptor level.", "At a charge of −1, it has 1 H at 1.06 Å, 1 P at 1.58 Å and 1 Al at 1.90 Å, where O had 1 P at 1.54 Å, 1 H at 1.80 Å and 1 Al at 1.87 Å. At a charge of 0, with one unpaired electron and 82% of the atoms' spin on one N, it has 1 P at 1.64 Å, 1 H at 1.78 Å and 1 Al at 1.95 Å, where O had 1 P at 1.54 Å, 1 H at 1.80 Å and 1 Al at 1.87 Å. At a charge of +1, it has 1 O at 1.58 Å, 1 P at 1.66 Å and 1 Al at 1.92 Å, where O had 1 P at 1.54 Å, 1 H at 1.80 Å and 1 Al at 1.87 Å (of which 1 H is now 2.13 Å away), and lies 0.7 Å off the site. At a charge of +2, with one unpaired electron and 63% of the atoms' spin on one N, it has 1 O at 1.38 Å and 1 Al at 1.97 Å, where O had 1 P at 1.54 Å, 1 H at 1.80 Å and 1 Al at 1.87 Å (of which 1 H is now 2.61 Å away and 1 P is now 1.76 Å away), and lies 0.9 Å off the site.", "Formation energy, not settled: 2.11 eV with the Fermi level in mid-gap (0.81 eV at the valence-band top and −1.55 eV at the conduction-band bottom), with chemical potentials, counted from the elements at 0 K, of −1.03 eV for N and −3.27 eV for O, in equilibrium with elemental C, N₂ gas at 1000 K and 1 bar, elemental P, solid AlF₃ from the Materials Project, solid AlPO₄ from the Materials Project and solid AlP₃O₉ from the Materials Project. By these energies the crystal can't form from F₂, H₂, N₂ and O₂ at 1000 K and 1 bar (−1.09 eV for F, −0.71 eV for H, −1.03 eV for N and −1.10 eV for O), so the growth that needs the least of those gases is taken, whether or not it is the best. Under the conditions that favour it least, it costs 0.02 eV more. Where the energy is below zero, the defect would form until it had moved the Fermi level.", "At a charge of 0 the defect can capture an electron from the conduction-band bottom, which frees 4.33 eV. Its luminescence isn't settled, since its levels aren't, so these numbers are only for information. The atoms then move, by 2.7 amu^½ Å in mass-weighted distance, and give 1.66 eV to phonons, so the emission peaks at 2.67 eV. Of that relaxation, 0.46 eV is the correction for the cell's size, mostly for the ions' polarisation beyond it. The motion and its forces are only those within the cell. By the forces that set off that motion, the phonons' mean energy is 107 meV, and so the Huang–Rhys factor is 15. That makes the band 0.99 eV wide at half its height in the cold, and 1.01 eV at 300 K. The two states' parabolas cross 1.1 eV up, which is the classical barrier to capture without light. Any error in HSE06's gap passes into these energies.", "At a charge of +3 and +1 at least one starting structure didn't settle, or rearranged the whole cell, and is left out."], "on_the_method": {"known_error": "This sort of defect wasn't checked systematically, but donors' levels deeper than 0.1 eV were 0.4 eV from measured ones on average, and anion vacancies' 0.6 eV; formation energies were 0.5 eV off for Schottky and Frenkel pairs, nearly all in halides, and a like calculation of neutral oxygen vacancies was 0.8 eV off."}}, "run_times": {"this_property": ["Our DFT code, r²SCAN single point (46 atoms, 24 k-points): 11 s on 4 vCPUs (AMD EPYC).", "Our DFT code, r²SCAN single point (46 atoms, 90 k-points): 11 s on 16 vCPUs (AMD EPYC).", "Our DFT code, r²SCAN single point with band energies, 2 runs (46 atoms, 24 k-points): 8 s (bands at 18 k-points) and 11 s (bands at 33 k-points) on 16 vCPUs (AMD EPYC).", "Our DFT code, HSE06 single point with band energies (46 atoms, 3×3×3 k-mesh, bands at 2 k-points): 2.1 min on 16 vCPUs (AMD EPYC).", "Our DFT code, r²SCAN single point with band energies (46 atoms, 48 k-points, bands at 4 k-points): 8 s on 16 vCPUs (AMD EPYC).", "Our DFT code, r²SCAN DFPT Γ-point phonons, permittivity and Born charges with their ground state (46 atoms, 24 k-points, further k-points of its own for the field's response): 65 s on 16 vCPUs (AMD EPYC).", "pydefect, finite-size charge corrections, 22 runs: 2 to 4 s each on 4 vCPUs, summing to 61 s.", "Its runs, timed or not, include those on the perfect crystal, and any on an element, but not those behind its hull of competing phases."]}}